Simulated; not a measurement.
{"formula": "Ca2MnSb2", "space_group": "Cmc2_1", "property": "electric field gradients and quadrupole couplings", "method": {"name": "r²SCAN+rVV10", "program": "dft", "known_error": "In our tests on 74 crystals, none a known magnet or with a U, 83 quadrupole couplings lay typically 10% from the measured ones, but small ones can be far off, and in four salts with nearly degenerate d orbitals Fe's Mössbauer splittings were mostly 1.6 to 3 times too large."}, "notes": ["The gradients are for atoms at rest. Vzz is the tensor's principal value of largest size. A coupling is the size of eQVzz/h, for the isotope's tabulated quadrupole moment Q (Stone, IAEA, INDC(NDS)-0833, 2021). A site's number counts its element's sites in the structure's order.", "Spin–orbit coupling is left out, which can move the gradients at and beside Sb. In our tests it moved some heavy elements' by next to nothing, and Bi's in Bi₂Se₃ by over half.", "The gradients are those of the magnetic state, whose order, uneven filling of the orbitals or slight distortion can give a site a gradient or an asymmetry that the structure's symmetry forbids. Where it makes a site's atoms differ, the largest is given. An NQR line leaves out the hyperfine field of that order, which would split it.", "The remaining notes are on the crystal's structure and ground state.", "Without a U, the gap in r²SCAN+rVV10 of a compound with moments on an open d shell can be several times too narrow.", "With spin–orbit coupling a gap in r²SCAN+rVV10 is usually too narrow, so it needn't be nearer the real one than the gap without.", "r²SCAN+rVV10 can choose the wrong magnetic order, or give one to a crystal that really has none."], "caution": "Some of these results are doubtful; see the notes after them.", "structure": {"cell": {"a": 4.572, "b": 16.886, "c": 7.425}, "sites": [["Ca", "4a", 0, 0.0237, 0], ["Ca", "4a", 0, 0.2026, 0.3206], ["Mn", "4a", 0, 0.4063, 0.1561], ["Sb", "4a", 0, 0.1707, 0.7494], ["Sb", "4a", 0, 0.434, 0.7833]], "relaxed_in": "r²SCAN+rVV10", "starting_structure": "a calculated one from the Alexandria database"}, "values": {"sites": {"Ca1": {"Vzz_1e21_V_per_m2": 0.98, "asymmetry": 0.2, "isotope": "43Ca", "quadrupole_coupling_size_MHz": 0.969, "highest_NQR_line_MHz": 0.207}, "Ca2": {"Vzz_1e21_V_per_m2": 1.93, "asymmetry": 0.23, "isotope": "43Ca", "quadrupole_coupling_size_MHz": 1.91, "highest_NQR_line_MHz": 0.406}, "Mn": {"Vzz_1e21_V_per_m2": 1.82, "asymmetry": 0.84, "isotope": "55Mn", "quadrupole_coupling_size_MHz": 14.5, "highest_NQR_line_MHz": 3.95}, "Sb1": {"Vzz_1e21_V_per_m2": -4.65, "asymmetry": 0.92, "Vzz_axis": "at 79° to its shortest bond (to Mn)", "isotope": "121Sb", "quadrupole_coupling_size_MHz": 61.1, "highest_NQR_line_MHz": 16.4}, "Sb2": {"Vzz_1e21_V_per_m2": 6.13, "asymmetry": 0.24, "Vzz_axis": "at 47° to its shortest bond (to Mn)", "isotope": "121Sb", "quadrupole_coupling_size_MHz": 80.5, "highest_NQR_line_MHz": 23.9}}}, "ground_state": {"method": "r²SCAN+rVV10", "program": "dft", "energy_above_hull_meV_per_atom": 13, "magnetic_order": "antiferromagnetic"}, "notes_on_the_results": {"notes": ["By Löwdin's projections, Sb1's p orbital along the axis of Vzz holds 1.48 electrons, and the two across it 1.44 each on average; Sb2's p orbital along the axis of Vzz holds 1.41 electrons, and the two across it 1.45 each on average. These counts move charge from anions to cations, so they compare only between sites with like neighbours, and to about 0.03 electron. In our tests an imbalance of under 0.2 electron followed the gradient poorly.", "Where the asymmetry is near 1, Vzz's sign and axis say little.", "The remaining notes are on the crystal's structure and ground state.", "The crystal lies 13 meV per atom above another structure of this formula, one from our own calculations in space group Ibam."]}, "run_times": {"this_property": ["r²SCAN+rVV10 single point with electric field gradients (20 atoms, 72 k-points, spin-polarised): 99 s on 16 vCPUs (AMD EPYC).", "r²SCAN+rVV10 single point (20 atoms, 72 k-points, spin-polarised): 1.9 min on 16 vCPUs (AMD EPYC).", "Together these used 57 vCPU-minutes."]}}